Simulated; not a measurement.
{"layers_of": "SiCl", "formula": "SiCl", "series": "Only the coverage changes.", "face": "NbSi₂(10-12)", "about": "Part of a network of reactions for the thermal atomic layer deposition of NbSi2 on itself. The slab was cut from the crystal at rev-vdW-DF2's lattice (a = 4.810, c = 6.607 Å), and is 7.6 Å thick, with its lowest 52% of atoms held and Si outermost. In rev-vdW-DF2 it had the lowest surface energy, by only 1 to 3%, of 24 endings of 6 low-index faces that aren't polar, each in its smallest cell, at chemical potentials midway between those of the film's equilibria with its two neighbouring solids. In rev-vdW-DF2's tests of this slab with Cl, CO and an adatom, a finer k-mesh than the energies' moved an energy of adsorption by up to 0.006 eV (0.5%), a wider cell (where the site was the same) by 0.01 eV (1.0%), and more held layers by 0.03 eV (2.5%), where the percentages are of those energies' mean size.", "method": "Plane-wave PAW DFT in our DFT code. rev-vdW-DF2 made the structures and vibrations, from starts that learned potentials proposed, and r²SCAN+rVV10, optB88-vdW and RPBE are single points on those structures. optB88-vdW is close kin to rev-vdW-DF2, so their agreement shows little. RPBE has no dispersion, so it binds large fragments too weakly, to the slab and to each other. A star marks what is adsorbed. Energies are electronic, with no zero-point energy unless they say so. PET-MAD ran with D3 dispersion. The slab is Nb27Si60, with its lowest 45 atoms held, in a cell of 1.53 nm² by 25 Å, with a dipole correction. Its k-mesh is 2×2 shifted for structures and 3×3 shifted for energies, which are extrapolated from a Gaussian smearing of 0.2 eV. Each energy had a search for lower electronic states. rev-vdW-DF2's also tested for a magnet, and the other methods have spin only where it found one. Each layer is the lowest that was found with every copy whole and touching the slab, and with no atom of the slab over about 1.8 Å from its site. It has to repeat with the cell, so an order that doesn't fit is missed. Copies may not come within bonding distance, of about 1.25 single bonds, except by metal, Si or B atoms, or as bare P. Nothing here tests a layer against breaking up, or against a compound of the film.", "known_errors": ["Against 9 binding energies of H, O and small molecules on Ru, Rh and Ir, derived from measurements, the mean absolute error was 0.33 eV (29% of the mean size) in rev-vdW-DF2, 0.49 (43%) in r²SCAN+rVV10, 0.33 (29%) in optB88-vdW and 0.29 (25%) in RPBE. In rev-vdW-DF2, all of them were too strong. RPBE's error is mostly that of NH₃ and two alkanes, which it binds too weakly or not at all. In rev-vdW-DF2, 7 differences between them of over 0.2 eV (0.61 on average) were 25% off, and 100% had the right sign. So rev-vdW-DF2 missed our pass mark (0.2 eV and 25%, with differences under 50% off and 85% right in sign). Trends between faces are barely tested. No measured case had a halogen, a precursor or a large ligand, or was on Mo or a compound.", "Against the 7 densest layers seen in vacuum on Ru and Rh, the mean absolute error was 0.10 of a layer (17% of the mean size) in rev-vdW-DF2, 0.14 (23%) in r²SCAN+rVV10, 0.10 (17%) in optB88-vdW and 0.08 (14%) in RPBE. Ours end where one more molecule binds by under 30 kT, partly at assumed temperatures, and Cl's and Br's were 56% and 31% too dense in rev-vdW-DF2, though slow sticking may limit the measured ones. Against 2 measured falls of binding with coverage on Ru, the mean absolute error was 0.18 eV (41% of the mean size) in rev-vdW-DF2, 0.15 (34%) in r²SCAN+rVV10, 0.18 (40%) in optB88-vdW and 0.07 (16%) in RPBE. So rev-vdW-DF2 met our pass mark (20% in the layers, and 0.2 eV and 50% in the falls). No measured case was of a large ligand, or on Mo or a compound.", "For 42 random fragments and faces, a search twice as long from another seed differed by 0.010 eV a copy on average over 216 counts (4% of their mean change with coverage), and 0.24 at worst, where no atom of the slab had moved by over 0.8 Å. Where one had, it was 0.037 eV a copy on average over 69 counts (11% of their mean change with coverage), and 0.23 at worst.", "In 54 random cases with no spin in the narrower cells, VASP's r²SCAN+rVV10 gave the changes in a copy's mean energy with coverage within 0.011 eV of this program's on average (2.4% of their mean size), and 0.05 eV at worst."], "search": "At each count the learned potential PET-MAD began 80 to 112 relaxations, of ordered and random arrangements and of changes to the lowest. Another learned potential also ranked the lowest, with short anneals. DFT relaxed up to 4 of each count, and a lower one may exist.", "reaction": "SiH4(g) + HCl(g) → SiCl* + 2.5 H2(g)", "how_to_read": "A further copy's energy is the mean for those added since the row before. Structures have z from the clean slab's highest atom. Only the last listed copy vibrates, with everything else still, and it needn't be a typical one.", "clean_face_in_rev-vdW-DF2": {"sides_Å": [[14.34, 0.0], [-4.66, 10.7]], "repeats_of_its_smallest_cell": 3, "work_function_eV": 4.98, "highest_atoms_Å": "Si 5.95 6.00 -2.35; Si 2.73 2.43 -2.35; Si 9.18 9.56 -2.35; Si 8.94 4.89 -1.90; Si 5.71 1.33 -1.90; Si -2.18 8.46 -1.90; Si 10.46 1.90 -1.39; Si 2.58 9.04 -1.39; Si -0.65 5.47 -1.39; Nb 6.76 8.52 -1.57; Nb 3.54 4.95 -1.57; Nb 0.31 1.38 -1.57; Nb 6.58 3.77 -1.20; Nb 3.36 0.20 -1.20; Nb 9.81 7.34 -1.20; Nb 7.97 0.89 -0.74; Nb 0.08 8.02 -0.74; Nb 11.19 4.45 -0.74; Si 12.27 0.23 -0.66; Si 4.38 7.36 -0.66; Si 1.15 3.80 -0.66; Si 7.43 6.20 -0.40; Si 4.20 2.64 -0.40; Si -3.68 9.77 -0.40; Si 4.93 9.74 -0.03; Si 1.70 6.17 -0.03; Si 12.81 2.60 -0.03; Si 8.92 3.30 0.00; Si 1.03 10.43 0.00; Si -2.19 6.86 0.00"}, "layers": [{"copies": 1, "per_nm²": 0.7, "each_further_copy_eV": {"rev-vdW-DF2": -1.68, "r²SCAN+rVV10": -1.68, "optB88-vdW": -1.55, "RPBE": -1.16, "range": "0.52 eV, 34% of their mean size (0.13 eV without RPBE)", "signs": "agree"}, "in_rev-vdW-DF2": {"copies_by_their_bonds": {"Si to 2 Nb and 2 Si": 1}, "bonds_to_the_slab_Å": {"Si–Nb": "2.66 to 2.71", "Si–Si": "2.40 to 2.42"}, "mean_bader_charge_e": -0.3, "work_function_eV": 5.07, "largest_move_of_a_slab_atom_Å": 0.15, "the_last_copy's_wavenumbers_cm-1": "64 70 173 205 268 517", "structure_Å": "Si 8.57 9.11 0.40; Cl 8.16 8.98 2.44"}}, {"copies": 4, "per_nm²": 2.6, "each_further_copy_eV": {"rev-vdW-DF2": -1.73, "r²SCAN+rVV10": -1.72, "optB88-vdW": -1.61, "RPBE": -1.2, "range": "0.53 eV, 34% of their mean size (0.12 eV without RPBE)", "signs": "agree"}, "mean_of_all_copies_eV": {"rev-vdW-DF2": -1.72, "r²SCAN+rVV10": -1.71, "optB88-vdW": -1.59, "RPBE": -1.19}, "in_rev-vdW-DF2": {"copies_by_their_bonds": {"Si to 2 Nb and 2 Si": 4}, "bonds_to_the_slab_Å": {"Si–Nb": "2.65 to 2.80", "Si–Si": "2.40 to 2.53"}, "to_the_nearest_other_copy_Å": "3.53 to 3.70", "mean_bader_charge_e": -0.25, "work_function_eV": 5.2, "largest_move_of_a_slab_atom_Å": 0.19, "the_last_copy's_wavenumbers_cm-1": "64 84 174 196 255 518", "structure_Å": "Si -1.78 9.15 0.87; Cl -1.59 9.33 2.92; Si 1.99 1.84 0.47; Cl 1.51 1.85 2.49; Si 6.08 1.91 0.91; Cl 6.43 2.17 2.94; Si 5.26 5.50 0.42; Cl 4.81 5.46 2.45"}}, {"copies": 6, "per_nm²": 3.9, "each_further_copy_eV": {"rev-vdW-DF2": -1.67, "r²SCAN+rVV10": -1.65, "optB88-vdW": -1.57, "RPBE": -1.1, "range": "0.57 eV, 38% of their mean size (0.10 eV without RPBE)", "signs": "agree"}, "mean_of_all_copies_eV": {"rev-vdW-DF2": -1.7, "r²SCAN+rVV10": -1.69, "optB88-vdW": -1.58, "RPBE": -1.16}, "in_rev-vdW-DF2": {"copies_by_their_bonds": {"Si to 2 Nb and 2 Si": 6}, "bonds_to_the_slab_Å": {"Si–Nb": "2.66 to 2.81", "Si–Si": "2.41 to 2.44"}, "to_the_nearest_other_copy_Å": "3.67", "mean_bader_charge_e": -0.25, "work_function_eV": 5.31, "largest_move_of_a_slab_atom_Å": 0.13, "the_last_copy's_wavenumbers_cm-1": "59 79 170 199 257 524", "structure_Å": "Si -1.78 9.05 0.93; Cl -1.46 9.33 2.96; Si 5.20 5.46 0.46; Cl 4.72 5.41 2.48; Si 1.98 1.89 0.46; Cl 1.49 1.85 2.48; Si 8.43 9.03 0.46; Cl 7.95 8.98 2.48; Si 9.33 5.48 0.93; Cl 9.65 5.77 2.96; Si 6.10 1.92 0.93; Cl 6.43 2.20 2.96"}}, {"copies": 8, "per_nm²": 5.2, "mean_of_all_copies_eV": {"rev-vdW-DF2": -1.6, "r²SCAN+rVV10": -1.6, "optB88-vdW": -1.49, "RPBE": -1.05}, "in_rev-vdW-DF2": {"copies_by_their_bonds": {"Si to 2 Nb and 2 Si": 6, "Si to 1 Nb and 3 Si": 1, "Si to 1 Nb and 2 Si": 1}, "bonds_to_the_slab_Å": {"Si–Nb": "2.59 to 2.87", "Si–Si": "2.37 to 2.81"}, "to_the_nearest_other_copy_Å": "2.36 to 3.70", "contacts_of_bonding_length_between_copies": {"Si–Si": 1}, "mean_bader_charge_e": -0.21, "work_function_eV": 5.43, "largest_move_of_a_slab_atom_Å": 0.89, "the_last_copy_is_bonded": "Si to 1 Nb and 2 Si", "the_last_copy's_wavenumbers_cm-1": "70 93 162 184 328 526", "structure_Å": "Si 5.17 5.45 0.49; Cl 4.72 5.39 2.51; Si 3.61 9.29 1.02; Cl 4.58 9.36 2.89; Si 8.50 9.00 0.49; Cl 8.10 8.92 2.52; Si 9.31 5.49 0.93; Cl 9.69 5.75 2.95; Si -1.79 9.04 0.95; Cl -1.66 9.42 2.98; Si 6.13 1.89 1.01; Cl 6.45 2.16 3.04; Si 2.04 1.90 0.47; Cl 1.46 1.88 2.47; Si 1.56 8.17 1.38; Cl 1.27 7.61 3.35"}}, {"copies": 10, "per_nm²": 6.5, "mean_of_all_copies_eV": {"rev-vdW-DF2": -1.46, "r²SCAN+rVV10": -1.46, "optB88-vdW": -1.37, "RPBE": -0.89}, "in_rev-vdW-DF2": {"copies_by_their_bonds": {"Si to 2 Nb and 2 Si": 4, "Si to 1 Nb and 2 Si": 3, "Si to 1 Nb and 3 Si": 1, "Si to 2 Nb and 3 Si": 1, "Si to 2 Si": 1}, "bonds_to_the_slab_Å": {"Si–Nb": "2.61 to 2.96", "Si–Si": "2.31 to 2.86"}, "to_the_nearest_other_copy_Å": "2.33 to 3.48", "contacts_of_bonding_length_between_copies": {"Si–Si": 3}, "mean_bader_charge_e": -0.16, "work_function_eV": 5.45, "largest_move_of_a_slab_atom_Å": 0.83, "the_last_copy_is_bonded": "Si to 2 Si", "the_last_copy's_wavenumbers_cm-1": "69 96 168 235 384 534", "structure_Å": "Si 9.36 1.23 1.43; Cl 9.00 0.77 3.41; Si 8.44 8.94 0.52; Cl 7.99 8.92 2.54; Si 7.32 4.71 1.30; Cl 6.86 4.89 3.29; Si 11.54 2.06 1.04; Cl 12.45 2.12 2.94; Si 6.04 1.78 0.91; Cl 5.69 1.77 2.95; Si 9.63 5.72 0.99; Cl 10.23 6.06 2.96; Si -1.87 9.07 0.92; Cl -1.74 9.44 2.95; Si 2.03 1.83 0.49; Cl 1.62 1.94 2.51; Si 1.52 8.14 1.48; Cl 0.96 7.47 3.37; Si 3.84 8.27 1.40; Cl 4.66 7.45 3.10"}}, {"copies": 12, "per_nm²": 7.8, "mean_of_all_copies_eV": {"rev-vdW-DF2": -1.38, "r²SCAN+rVV10": -1.36, "optB88-vdW": -1.3, "RPBE": -0.75}, "in_rev-vdW-DF2": {"copies_by_their_bonds": {"Si to 2 Nb and 2 Si": 4, "Si to 1 Nb and 2 Si": 2, "Si to 2 Nb and 3 Si": 2, "Si to 2 Si": 2, "Si to 1 Si": 1, "Si to 1 Nb and 1 Si": 1}, "bonds_to_the_slab_Å": {"Si–Nb": "2.60 to 2.98", "Si–Si": "2.35 to 2.87"}, "to_the_nearest_other_copy_Å": "2.35 to 3.50", "contacts_of_bonding_length_between_copies": {"Si–Si": 4}, "mean_bader_charge_e": -0.13, "work_function_eV": 5.52, "largest_move_of_a_slab_atom_Å": 0.62, "the_last_copy_is_bonded": "Si to 2 Si", "the_last_copy's_wavenumbers_cm-1": "89 124 147 218 360 500", "structure_Å": "Si 1.60 8.40 1.47; Cl 1.19 7.97 3.45; Si 11.93 2.53 2.20; Cl 12.50 1.64 3.99; Si 5.14 5.20 0.48; Cl 4.72 5.08 2.49; Si 3.93 8.66 1.33; Cl 4.79 8.23 3.16; Si -1.81 9.09 0.96; Cl -1.64 9.49 2.97; Si 5.96 1.93 0.95; Cl 5.93 2.03 3.02; Si 9.17 5.50 0.92; Cl 8.86 5.56 2.97; Si 8.51 8.97 0.48; Cl 8.13 9.03 2.51; Si 9.79 1.49 1.60; Cl 9.01 0.96 3.44; Si -2.00 4.81 1.82; Cl -2.23 6.09 3.47; Si 1.88 1.61 0.45; Cl 1.17 1.37 2.38; Si 0.36 4.81 1.50; Cl 1.33 4.46 3.30"}}, {"copies": 13, "per_nm²": 8.5, "each_further_copy_eV": {"rev-vdW-DF2": -0.42, "r²SCAN+rVV10": -0.4, "optB88-vdW": -0.23, "RPBE": 0.6, "range": "1.02 eV, 247% of their mean size (0.19 eV without RPBE)", "signs": "differ, but only by RPBE's"}, "mean_of_all_copies_eV": {"rev-vdW-DF2": -1.31, "r²SCAN+rVV10": -1.28, "optB88-vdW": -1.22, "RPBE": -0.65}, "in_rev-vdW-DF2": {"copies_by_their_bonds": {"Si to 2 Nb and 2 Si": 4, "Si to 1 Nb and 2 Si": 3, "Si to 2 Nb and 3 Si": 2, "Si to 2 Si": 2, "Si to 1 Nb and 1 Si": 1, "Si to 1 Si": 1}, "bonds_to_the_slab_Å": {"Si–Nb": "2.55 to 2.84", "Si–Si": "2.35 to 2.84"}, "to_the_nearest_other_copy_Å": "2.36 to 3.48", "contacts_of_bonding_length_between_copies": {"Si–Si": 6}, "mean_bader_charge_e": -0.13, "work_function_eV": 5.47, "largest_move_of_a_slab_atom_Å": 0.52, "the_last_copy_is_bonded": "Si to 1 Si", "the_last_copy's_wavenumbers_cm-1": "79 111 152 266 332 502", "structure_Å": "Si 4.14 1.23 1.31; Cl 3.84 1.49 3.33; Si 6.41 2.29 0.96; Cl 6.84 2.91 2.89; Si -1.87 8.95 0.95; Cl -2.04 9.13 3.00; Si 1.56 8.41 1.50; Cl 1.09 8.00 3.48; Si 9.69 1.39 1.52; Cl 9.04 0.66 3.36; Si 3.91 8.59 1.37; Cl 4.77 8.04 3.17; Si 1.62 1.59 0.56; Cl 0.70 1.16 2.36; Si 5.15 5.20 0.47; Cl 4.43 4.98 2.39; Si -1.98 4.79 1.85; Cl -2.13 5.84 3.66; Si 0.37 4.77 1.54; Cl 1.27 4.29 3.35; Si 8.46 8.93 0.48; Cl 8.04 9.05 2.50; Si 9.17 5.55 0.92; Cl 9.02 5.72 2.98; Si 11.79 2.52 2.12; Cl 12.26 1.74 3.99"}}, {"copies": 16, "per_nm²": 10.4, "mean_of_all_copies_eV": {"rev-vdW-DF2": -1.08, "r²SCAN+rVV10": -1.04, "optB88-vdW": -0.99, "RPBE": -0.35}, "in_rev-vdW-DF2": {"copies_by_their_bonds": {"Si to 2 Nb and 2 Si": 4, "Si to 1 Nb and 2 Si": 3, "Si to 1 Si": 3, "Si to 1 Nb and 1 Si": 2, "Si to 2 Si": 1, "Si to 2 Nb and 3 Si": 1, "Si to 3 Si": 1, "Si to 1 Nb and 3 Si": 1}, "bonds_to_the_slab_Å": {"Si–Nb": "2.57 to 3.18", "Si–Si": "2.29 to 2.89"}, "to_the_nearest_other_copy_Å": "2.24 to 2.91", "contacts_of_bonding_length_between_copies": {"Si–Si": 12, "Cl–Si": 1}, "mean_bader_charge_e": -0.11, "work_function_eV": 5.39, "largest_move_of_a_slab_atom_Å": 1.02, "the_last_copy_is_bonded": "Si to 1 Si", "the_last_copy's_wavenumbers_cm-1": "97 127 160 236 382 501", "structure_Å": "Si 3.75 8.49 1.48; Cl 4.50 8.08 3.36; Si 9.46 1.25 1.40; Cl 9.24 0.74 3.38; Si 2.14 1.55 0.84; Cl 0.83 0.88 2.34; Si -1.71 9.23 0.84; Cl -1.27 9.56 3.02; Si 5.18 5.29 0.38; Cl 4.36 5.11 2.30; Si 9.79 4.86 1.69; Cl 9.81 3.97 3.58; Si -1.80 5.34 1.73; Cl -1.91 5.79 3.75; Si 1.46 8.16 1.43; Cl 1.08 7.44 3.35; Si 6.40 2.42 0.96; Cl 6.88 3.11 2.87; Si 5.07 0.21 2.42; Cl 6.17 0.03 4.14; Si 0.49 4.76 1.49; Cl 1.16 4.11 3.33; Si 3.94 2.24 2.23; Cl 3.82 2.66 4.29; Si 7.81 8.62 0.92; Cl 7.45 9.90 2.57; Si -3.96 8.23 1.26; Cl -4.06 8.31 3.36; Si 11.58 2.09 0.91; Cl 12.52 2.43 2.78; Si 8.16 6.53 1.96; Cl 7.29 6.33 3.84"}}, {"copies": 17, "per_nm²": 11.1, "mean_of_all_copies_eV": {"rev-vdW-DF2": -0.97, "r²SCAN+rVV10": -0.93, "optB88-vdW": -0.87, "RPBE": -0.23}, "in_rev-vdW-DF2": {"copies_by_their_bonds": {"Si to 1 Nb and 2 Si": 4, "Si to 1 Si": 4, "Si to 2 Nb and 2 Si": 3, "Si to 2 Nb and 3 Si": 2, "Si to 1 Nb and 1 Si": 2, "Si to 3 Si": 1, "Si to 1 Nb and 3 Si": 1}, "bonds_to_the_slab_Å": {"Si–Nb": "2.54 to 3.12", "Si–Si": "2.31 to 2.87"}, "to_the_nearest_other_copy_Å": "2.30 to 2.62", "contacts_of_bonding_length_between_copies": {"Si–Si": 15, "Cl–Si": 1}, "mean_bader_charge_e": -0.1, "work_function_eV": 5.35, "largest_move_of_a_slab_atom_Å": 1.1, "the_last_copy_is_bonded": "Si to 1 Si", "the_last_copy's_wavenumbers_cm-1": "125 141 158 221 352 478", "structure_Å": "Si 5.27 5.35 0.28; Cl 4.57 5.02 2.31; Si 0.44 4.74 1.55; Cl 1.10 3.94 3.34; Si -1.65 9.19 0.95; Cl -1.29 9.69 2.96; Si 9.46 1.31 1.29; Cl 9.31 0.95 3.33; Si 8.14 6.54 1.93; Cl 7.20 6.30 3.76; Si 10.41 8.20 1.27; Cl 10.29 8.22 3.36; Si 0.84 8.02 1.85; Cl 0.12 7.08 3.55; Si 9.70 4.83 1.69; Cl 9.54 3.94 3.57; Si 11.57 2.09 0.83; Cl 12.47 2.39 2.73; Si -1.91 5.19 1.76; Cl -2.24 5.42 3.80; Si 4.40 8.88 2.51; Cl 5.24 8.86 4.42; Si 7.84 8.61 0.87; Cl 7.64 9.98 2.47; Si 4.19 1.33 1.29; Cl 3.74 2.01 3.20; Si 1.68 1.50 0.57; Cl 0.83 0.91 2.35; Si 6.44 2.32 0.86; Cl 6.76 2.82 2.85; Si 2.21 9.76 2.54; Cl 1.66 10.33 4.46; Si 3.20 6.89 2.50; Cl 3.00 6.40 4.53"}}], "denser_layers": "With 18 copies DFT's relaxations left no such layer: a copy broke up (1 start). So the last row is where the search ended, and a real layer may saturate before or after it.", "lower_structures": ["In rev-vdW-DF2, with 17 in the cell, a start in which a copy broke up ended 0.88 eV a cell lower, so that layer is at best metastable."], "whether_the_methods_agree_on_further_copies": {"margin_eV": 0.05, "on_each_member's_sign": {"agree": 3, "disagree": 1}, "on_each_pair's_order": {"agree": 3, "disagree": 0, "too_close_to_tell": 3}}, "doubts": ["Some of these results are doubtful; see the notes after them."], "notes_on_the_results": {"doubts": ["With 8, 10, 16, 17 in the cell, atoms of the slab move by up to 1.1 Å, which the listed structures don't show. So those energies include a lifting of atoms or a rebuilding of the face, which wasn't searched for itself. They can lie several eV a cell above the lowest, so no further copy's energy is listed between such a row and the next."]}, "run_times": ["a search for a fragment's layers with the learned potential PET-MAD (127 atoms): 4,505 s on 16 vCPUs (AMD EPYC).", "anneals by molecular dynamics, and relaxations with a learned potential, and not DFT, 10 runs (89 to 123 atoms): 27 to 83 s each on one shared H100.", "relaxations with a learned potential, and not DFT, 10 runs (89 to 123 atoms): 1 to 2 s each on one shared H100.", "rev-vdW-DF2 relaxation of a slab in our DFT code, 36 runs (87 to 123 atoms): 33 to 356 s each on 16 vCPUs (AMD EPYC).", "rev-vdW-DF2 single point on a slab in our DFT code, with a search for lower electronic states, 11 runs (87 to 121 atoms): 16 to 363 s each on 16 vCPUs (AMD EPYC).", "r²SCAN+rVV10 single point on a slab in our DFT code, with a search for lower electronic states, 10 runs (87 to 121 atoms): 89 to 211 s each on 16 vCPUs (AMD EPYC).", "optB88-vdW single point on a slab in our DFT code, with a search for lower electronic states, 10 runs (87 to 121 atoms): 48 to 86 s each on 16 vCPUs (AMD EPYC).", "RPBE single point on a slab in our DFT code, with a search for lower electronic states, 10 runs (87 to 121 atoms): 24 to 77 s each on 16 vCPUs (AMD EPYC).", "rev-vdW-DF2 force constants of an adsorbate by finite differences in our DFT code, 9 runs (89 to 121 atoms): 179 to 270 s each on 16 vCPUs (AMD EPYC)."]}